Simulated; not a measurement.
{"formula": "Mg7Zn2Ga2", "space_group": "C2/m", "property": "optical response and colour of a metal", "method": {"name": "r²SCAN", "program": "dft", "known_error": "In our tests on 21 metals, its reflectance near 633 nm missed the measured one by 4 percentage points in the median, but by 19 to 28 in copper, TiN and AuAl₂, and in an earlier test by 38 in VN."}, "notes": ["The spectrum is that of independent particles, without local fields or spin–orbit coupling. The free electrons' damping isn't calculated, but taken as 0.1 eV. The transitions between bands are smeared by 0.1 eV, and their lifetimes, which would smooth peaks and dips, are left out.", "A reflectance is a flat surface's at normal incidence, and the colour is that of its mirror reflection in daylight. They and ε are means over polarisations. The film is free-standing and has that mean ε, and the sunlight is AM1.5G. The sphere is far smaller than the wavelength, and a value for a range is a mean over photon energy.", "The lowest plasmon is taken as the first energy at which ε₁ rises through zero with an ε₂ under 2, or under 5 if that zero is sharp. The strongest peak of energy loss can lie far higher. Over 8 eV ε₁ often grazes zero, so the plasmon can be many eV wide, and another zero could have counted. Its energy hasn't been tested against measurement."], "structure": {"cell": {"a": 7.181, "b": 8.421, "c": 7.547, "beta": 109.81}, "sites": [["Mg", "2a", 0, 0, 0], ["Mg", "4i", 0.1684, 0, 0.4337], ["Mg", "8j", 0.208, 0.3131, 0.1752], ["Zn", "4i", 0.3977, 0, 0.2027], ["Ga", "4h", 0, 0.2947, 0.5]], "relaxed_in": "r²SCAN", "starting_structure": "a calculated one from the Alexandria database"}, "values": {"unscreened_plasma_energy_of_free_electrons_eV": 5.99, "least_unscreened_plasma_energy_over_polarisations_eV": 5.47, "polarisation_of_plasmon_and_onset": "in the direction in which the crystal conducts best", "lowest_plasmon_eV": 12.13, "interband_onset_eV": null, "reflectance_percent": {"450 nm": 83, "550 nm": 83, "633 nm": 83, "650 nm": 83}, "permittivity_at_633_nm": {"ε1": -31, "ε2": 22}, "interband_ε2": {"0.5 eV": 155, "0.75 eV": 97, "1 eV": 79, "1.25 eV": 53, "1.5 eV": 40, "2 eV": 21, "3 eV": 6.5, "5 eV": 1.4}, "plasmonic_quality_−ε1/ε2_at_633_nm": 1.4, "colour_CIELAB": {"L*": 93, "a*": 0, "b*": 0, "C*": 0}, "sunlight_absorbed_by_an_opaque_piece_percent": 17, "daylight_through_a_10_nm_film_percent": 15, "width_of_hyperbolic_range_eV": 0.0, "absorption_of_a_small_sphere_in_water_um2_per_um3": {"400 to 700 nm": 6.5, "700 to 1350 nm": 1.7}, "mean_interband_ε2_from_800_to_2500_nm": 79}, "ground_state": {"method": "r²SCAN", "program": "dft", "energy_above_hull_meV_per_atom": 67, "magnetic_order": "none"}, "notes_on_the_results": {"notes": ["The free electrons' plasma energy is 5.99 eV (6.5 nearly perpendicular to the ab plane, 5.9 along b and 5.5 at 4° from a). The plasmon is given for light polarised in the direction in which the crystal conducts best. With the transitions between bands, the lowest plasmon lies at 12.13 eV, where that polarisation's ε₁ rises through zero and ε₂, with the free electrons' part, is 0.16.", "For light polarised in the direction in which the crystal conducts best, the ε₂ of the transitions between bands is already over 1 at 0.3 eV, the lowest energy that is looked at, so no onset is given. A clear window, in which it stays under 1 just above the plasmon, is looked for only where the plasmon lies under 5 eV.", "At 633 nm, depending on the polarisation, the reflectance runs from 81 to 85%, a contrast of 3 points by the unrounded values.", "The absorption of a small sphere of it in water has no strong, clear peak between 0.5 and 5 eV, but rises to 146 μm² per μm³ by 5 eV. The sphere's plasmon needs ε₁ near −3.5 and a small ε₂."]}, "run_times": {"this_property": ["r²SCAN single point with independent-particle optics (11 atoms, 288 k-points, 72-point k-mesh for the optics, 125 bands, k·p interpolation between the k-points): 55 s on 16 vCPUs (Intel Xeon)."]}}